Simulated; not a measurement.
{"material": "amorphous SiO₂/largely crystalline HfO₂ with an oxide layer of 75% Sr and 25% Eu", "family": "dipole layers between amorphous silica and largely crystalline hafnia", "design": {"dopant": "Eu", "codopant": "Sr", "share": 75}, "added_cations_1e14_per_cm2": {"Eu": 1.81, "Sr": 5.44}, "method": "Learned potentials made this structure. NEP89 quenched the two films, and PET-MAD relaxed them, and then, with every mass set to 25 u, melted the middle of the stack at 5000 K, held it at 3200 K for 4.5 ps, cooled it to 1400 K in 9 ps and then to 100 K, and relaxed it. r²SCAN in VASP at 420 eV (PAW, Γ point, dipole correction) then relaxed it for up to 12 steps, towards 0.12 eV/Å. Atoms tagged 0 stayed where the potentials put them, and those tagged 2 moved as one body. A threshold shift is the vacuum step of a blank, which is the same stack with a layer of HfO₂, less this stack's. The learned potential is poor for open 4f shells, so it melted Y in place of Eu, and only the DFT relaxation tells the two apart. There Eu is trivalent, with its 4f electrons held in the core, so their levels are left out of the gap. Our DFT code has no PAW file of Eu, Gd or Yb with 4f in the core, so VASP calculated these cells. The undoped ones are our DFT code's.", "check_against_measurements": "This method missed its check: for six elements, differences between mean shifts were 0.32 V off, where 0.25 was allowed and predicting no change gives 0.44. That supports a large change's direction, and not its size. The other quantities are unchecked. No measured shift was compared for Eu. Measured with Sr alone, in other stacks: the most negative of five caps of unknown dose (Kirsch et al., Applied Physics Letters, 2008), whose shifts were 0.25 to 0.6 V in size (Sivasubramani et al., VLSI Symposium 2007).", "limits": "There is no silicon channel, gate metal or fixed charge, and the layer was put at the interface by hand. The potentials have no explicit long-range electrostatics. PET-MAD's energies favour large dipoles more than r²SCAN's do, so it probably exaggerates differences between layers. The slab's free faces can set its gap. The melt's height is fixed by an assumed volume for each oxide, which the added thickness mostly repeats.", "note": "This is one small glass. Its step scatters from glass to glass by 0.6 to 1.2 V, depending on the layer, so only the mean of many is a prediction. A state's shares are of its weight inside VASP's PAW spheres, and another division would give other shares.", "zero_of_the_shifts": "The blank only adds HfO₂ to HfO₂, which should shift nothing, yet its vacuum step lies 0.26 ± 0.05 V from that of the stack with no layer, for an unknown cause. So the zero of these shifts is unsure by about that much, and those from the blank were mostly more negative than the measured ones.", "threshold_shift_of_all_cells_V": {"mean": -1.008, "standard_error": 0.083, "cells": 128, "mean_from_the_stack_with_no_layer": -0.743}, "r2SCAN": {"vacuum_step_hafnia_less_silica_eV": -0.525, "slab_gap_eV": 4.404, "highest_filled_state_shares": {"Si": 0.0, "O": 0.94, "Hf": 0.06, "Sr": 0.0, "Eu": 0.0}, "lowest_empty_state_shares": {"Si": 0.03, "O": 0.25, "Hf": 0.56, "Sr": 0.05, "Eu": 0.11}, "threshold_shift_V": -1.316, "largest_force_left_eV_per_angstrom": 0.088, "dopants": {"Eu": {"effective_coordination_number": 4.82, "oxygen_bond_angstrom": 2.285, "share_of_its_oxygens_on_Si": 0.3, "share_of_its_oxygens_on_Hf": 0.7}, "Sr": {"effective_coordination_number": 5.47, "oxygen_bond_angstrom": 2.531, "share_of_its_oxygens_on_Si": 0.52, "share_of_its_oxygens_on_Hf": 0.56}}, "Si_O_Si_bridges": 43, "oxygens_on_one_Si": 10, "O_O_bonds": 0}, "structure_from_the_learned_potentials": {"cell_angstrom": [10.5, 10.5, 29.0], "elements": "Si O O O O Si Si O O O Si O Si O O Si Si O Si Si O O O O O O O Si O O Si O O O O O O O Si O Si Si O O Si O Si O O O O Si O O O O Si O O O Si O O Si O O Si O O Si Si Si O O O O Hf O O Hf Hf O O O O O Hf O O O O O Hf O O O Hf O O O O O O Hf O O Hf Hf Hf O O O O O Hf O O Hf Hf Hf O O Hf O O Hf O O O O Hf Hf O O Hf O Hf O Hf Hf O Hf Hf O Sr O O Sr O Sr Sr O Sr O O Eu O Eu Sr O O", "tags": "11111010010010001101010101001101001111001001101010010010000111100101101111211121121112111212112221221111212212122111111222222121212211222212222211111111111111111", "positions_angstrom": [[9.152, 4.06, 11.419], [7.458, 8.785, 11.54], [1.329, 8.63, 11.672], [9.805, 10.092, 11.47], [9.82, 3.965, 12.857], [1.683, 9.349, 5.791], [9.459, 6.394, 9.55], [3.358, 4.165, 8.387], [4.925, 0.256, 5.548], [5.474, 7.14, 11.669], [9.61, 0.079, 5.975], [5.833, 0.377, 8.015], [2.719, 2.019, 11.458], [0.012, 7.313, 8.667], [5.95, 8.423, 5.219], [5.747, 9.278, 8.285], [7.876, 1.95, 9.841], [1.941, 3.417, 11.893], [7.364, 8.308, 6.063], [6.266, 3.857, 11.485], [2.105, 6.207, 7.634], [7.656, 4.678, 11.563], [8.967, 1.576, 5.797], [0.945, 6.077, 12.488], [4.511, 8.769, 7.34], [5.443, 8.972, 9.814], [7.072, 8.589, 7.646], [4.584, 9.181, 5.746], [7.792, 0.352, 10.053], [1.513, 0.853, 11.723], [1.116, 0.447, 8.096], [5.263, 4.722, 10.566], [8.209, 4.13, 6.487], [3.106, 8.949, 5.068], [6.759, 0.87, 16.164], [3.431, 5.598, 12.181], [7.864, 0.592, 12.783], [3.774, 1.591, 12.526], [8.014, 2.541, 6.719], [8.266, 6.064, 8.388], [7.942, 10.298, 16.493], [0.682, 6.831, 7.262], [0.907, 7.991, 6.184], [3.812, 5.187, 20.247], [5.82, 8.709, 11.351], [1.533, 2.036, 8.081], [8.196, 10.245, 11.491], [8.243, 2.182, 8.291], [1.677, 5.242, 10.162], [2.145, 10.183, 7.103], [6.48, 2.259, 6.311], [0.831, 10.062, 11.021], [10.131, 0.107, 7.533], [10.202, 5.732, 6.606], [9.748, 4.914, 10.154], [7.892, 6.78, 5.894], [8.597, 5.654, 6.838], [3.987, 2.076, 7.121], [8.492, 9.428, 5.655], [9.564, 7.264, 10.968], [1.936, 5.019, 11.742], [3.759, 6.524, 9.648], [9.084, 2.529, 10.789], [5.31, 1.259, 6.752], [0.48, 10.253, 5.097], [3.247, 2.069, 9.9], [3.064, 2.584, 8.319], [1.211, 10.177, 9.494], [5.186, 9.607, 12.467], [2.675, 5.5, 8.954], [4.511, 6.054, 10.995], [0.16, 7.512, 12.175], [4.485, 9.599, 17.821], [2.779, 1.54, 17.565], [1.956, 9.252, 22.119], [9.136, 5.362, 17.947], [9.0, 1.106, 19.73], [5.696, 3.678, 12.976], [8.955, 9.252, 22.117], [10.128, 8.766, 18.664], [3.976, 8.075, 16.389], [3.707, 8.926, 23.931], [1.634, 4.659, 18.029], [1.451, 0.914, 14.864], [1.211, 9.789, 17.793], [1.952, 1.279, 21.917], [2.087, 5.956, 19.403], [0.159, 4.89, 20.219], [4.485, 9.89, 15.342], [5.456, 4.0, 22.117], [8.75, 10.49, 17.963], [8.956, 4.004, 22.12], [5.34, 6.459, 19.49], [0.125, 3.107, 16.341], [3.705, 1.233, 23.871], [0.204, 6.485, 23.882], [3.707, 10.365, 22.401], [2.314, 8.201, 15.378], [7.206, 6.484, 23.877], [1.957, 4.004, 22.116], [0.534, 7.294, 19.547], [8.42, 7.748, 19.049], [9.908, 7.935, 16.839], [5.355, 10.114, 19.58], [0.208, 3.674, 23.93], [9.062, 10.386, 15.318], [5.455, 7.78, 23.507], [0.205, 10.367, 22.402], [7.922, 6.884, 17.034], [7.204, 3.674, 23.932], [7.126, 5.33, 20.282], [0.205, 8.928, 23.93], [8.953, 1.28, 21.92], [7.239, 0.24, 20.295], [4.755, 0.875, 16.75], [7.28, 8.784, 16.443], [0.472, 2.011, 19.186], [10.354, 3.711, 18.249], [9.001, 6.06, 19.868], [8.955, 7.78, 23.508], [8.957, 6.531, 21.923], [3.707, 6.484, 23.879], [5.455, 2.528, 23.507], [5.453, 1.279, 21.921], [0.205, 1.234, 23.874], [1.897, 0.597, 19.129], [7.204, 8.925, 23.932], [5.863, 8.248, 19.708], [5.453, 6.527, 21.923], [8.528, 2.88, 19.115], [8.956, 2.529, 23.506], [1.955, 7.781, 23.511], [3.508, 10.467, 20.261], [3.508, 6.992, 18.322], [0.206, 5.119, 22.408], [5.457, 9.25, 22.115], [3.706, 5.118, 22.406], [7.206, 1.233, 23.878], [2.054, 2.525, 15.864], [7.206, 5.116, 22.405], [1.954, 6.531, 21.926], [1.956, 2.529, 23.503], [7.207, 10.367, 22.404], [3.705, 3.675, 23.931], [10.458, 5.435, 14.876], [6.244, 6.086, 17.796], [4.745, 6.634, 15.285], [6.156, 3.066, 19.877], [0.085, 10.234, 20.166], [7.532, 8.122, 14.029], [3.039, 9.834, 13.445], [4.23, 2.525, 15.556], [5.777, 1.282, 13.684], [8.165, 6.223, 15.251], [5.466, 1.367, 18.54], [0.522, 9.346, 15.648], [10.082, 7.986, 13.588], [4.297, 4.664, 14.488], [9.885, 1.666, 13.679], [6.522, 2.548, 10.526], [2.234, 4.214, 14.782]]}, "structure_after_r2SCAN": {"cell_angstrom": [10.5, 10.5, 29.0], "elements": "Si O O O O Si Si O O O Si O Si O O Si Si O Si Si O O O O O O O Si O O Si O O O O O O O Si O Si Si O O Si O Si O O O O Si O O O O Si O O O Si O O Si O O Si O O Si Si Si O O O O Hf O O Hf Hf O O O O O Hf O O O O O Hf O O O Hf O O O O O O Hf O O Hf Hf Hf O O O O O Hf O O Hf Hf Hf O O Hf O O Hf O O O O Hf Hf O O Hf O Hf O Hf Hf O Hf Hf O Sr O O Sr O Sr Sr O Sr O O Eu O Eu Sr O O", "tags": "11111010010010001101010101001101001111001001101010010010000111100101101111211121121112111212112221221111212212122111111222222121212211222212222211111111111111111", "positions_angstrom": [[9.262, 3.939, 11.364], [7.484, 8.783, 11.601], [1.296, 8.54, 11.635], [9.843, 10.044, 11.594], [10.025, 3.858, 12.749], [1.683, 9.349, 5.791], [9.469, 6.343, 9.531], [3.358, 4.165, 8.387], [4.925, 0.256, 5.548], [5.644, 7.009, 11.556], [9.61, 0.079, 5.975], [5.833, 0.377, 8.015], [2.803, 1.923, 11.439], [0.012, 7.313, 8.667], [5.95, 8.423, 5.219], [5.747, 9.278, 8.285], [7.965, 1.842, 9.824], [2.125, 3.356, 11.883], [7.364, 8.308, 6.063], [6.353, 3.664, 11.508], [2.105, 6.207, 7.634], [7.742, 4.499, 11.619], [8.967, 1.576, 5.797], [1.023, 6.008, 12.469], [4.511, 8.769, 7.34], [5.48, 8.958, 9.815], [7.072, 8.589, 7.646], [4.584, 9.181, 5.746], [7.943, 0.235, 9.998], [1.58, 0.779, 11.685], [1.116, 0.447, 8.096], [5.346, 4.57, 10.617], [8.209, 4.13, 6.487], [3.106, 8.949, 5.068], [6.564, 0.203, 16.075], [3.502, 5.547, 12.144], [7.864, 0.755, 12.649], [3.86, 1.42, 12.475], [8.014, 2.541, 6.719], [8.266, 6.064, 8.388], [7.815, 9.678, 16.268], [0.682, 6.831, 7.262], [0.907, 7.991, 6.184], [3.687, 4.404, 19.972], [5.87, 8.626, 11.333], [1.533, 2.036, 8.081], [8.243, 10.231, 11.514], [8.243, 2.182, 8.291], [1.689, 5.212, 10.161], [2.145, 10.183, 7.103], [6.48, 2.259, 6.311], [0.825, 10.011, 11.024], [10.131, 0.107, 7.533], [10.202, 5.732, 6.606], [9.754, 4.842, 10.074], [7.892, 6.78, 5.894], [8.597, 5.654, 6.838], [3.987, 2.076, 7.121], [8.492, 9.428, 5.655], [9.541, 7.164, 10.964], [2.01, 4.951, 11.73], [3.844, 6.434, 9.637], [9.205, 2.436, 10.697], [5.31, 1.259, 6.752], [0.48, 10.253, 5.097], [3.288, 2.003, 9.866], [3.064, 2.584, 8.319], [1.154, 10.142, 9.482], [5.142, 9.397, 12.48], [2.675, 5.5, 8.954], [4.602, 5.927, 10.974], [0.162, 7.386, 12.152], [4.359, 8.907, 17.656], [2.695, 0.945, 17.582], [1.821, 8.466, 21.838], [8.985, 4.695, 17.719], [8.849, 0.353, 19.484], [5.783, 3.415, 12.986], [8.819, 8.466, 21.837], [10.089, 8.047, 18.395], [3.782, 7.55, 16.193], [3.571, 8.14, 23.651], [1.559, 3.747, 17.791], [1.452, 0.607, 14.895], [1.166, 9.157, 17.659], [1.816, 0.494, 21.637], [1.966, 5.14, 19.138], [0.0, 4.148, 19.931], [4.226, 9.359, 15.247], [5.32, 3.215, 21.837], [8.676, 9.768, 17.723], [8.821, 3.218, 21.84], [5.206, 5.709, 19.219], [-0.07, 2.533, 16.169], [3.569, 0.447, 23.591], [0.069, 5.7, 23.601], [3.571, 9.579, 22.12], [2.115, 7.552, 15.19], [7.07, 5.698, 23.596], [1.821, 3.218, 21.835], [0.44, 6.516, 19.235], [8.34, 7.087, 18.773], [9.864, 7.293, 16.566], [5.248, 9.352, 19.412], [0.072, 2.888, 23.65], [8.914, 10.005, 15.123], [5.32, 6.994, 23.227], [0.069, 9.581, 22.121], [7.779, 6.232, 16.813], [7.068, 2.888, 23.652], [7.019, 4.64, 20.013], [0.069, 8.142, 23.65], [8.818, 0.494, 21.64], [7.156, -0.616, 20.051], [4.559, 0.252, 16.68], [7.243, 8.13, 16.136], [0.259, 1.303, 18.993], [10.088, 2.991, 18.068], [8.882, 5.413, 19.614], [8.819, 6.994, 23.227], [8.821, 5.746, 21.643], [3.571, 5.698, 23.599], [5.319, 1.743, 23.226], [5.317, 0.493, 21.64], [0.069, 0.448, 23.593], [1.749, -0.053, 19.057], [7.068, 8.14, 23.651], [5.748, 7.474, 19.388], [5.318, 5.741, 21.643], [8.324, 2.115, 18.83], [8.82, 1.743, 23.226], [1.819, 6.995, 23.23], [3.38, 9.683, 20.041], [3.348, 6.21, 18.075], [0.07, 4.333, 22.128], [5.321, 8.465, 21.834], [3.571, 4.332, 22.125], [7.07, 0.447, 23.597], [2.0, 2.207, 16.021], [7.07, 4.33, 22.125], [1.818, 5.746, 21.646], [1.82, 1.743, 23.222], [7.071, 9.581, 22.123], [3.57, 2.889, 23.65], [10.635, 5.347, 14.9], [6.13, 5.305, 17.537], [4.835, 6.295, 15.115], [5.952, 2.465, 19.511], [-0.061, 9.492, 19.942], [7.298, 7.271, 13.757], [2.964, 9.693, 13.336], [4.175, 2.048, 15.642], [5.814, 0.974, 13.723], [8.134, 5.546, 15.071], [5.376, 0.596, 18.434], [0.417, 8.99, 15.462], [9.998, 7.753, 13.547], [4.344, 4.212, 14.566], [9.839, 1.61, 13.875], [6.599, 2.408, 10.494], [2.23, 3.846, 14.904]]}, "run_times": ["melt and quench of 2 cells with the learned potential PET-MAD, 64 runs (161 atoms): 1,931 to 5,747 s each on 4 vCPUs (AMD EPYC, Intel Xeon).", "r²SCAN relaxation in VASP, 128 runs (161 atoms): 1,063 to 5,224 s each on 16 vCPUs (AMD EPYC, Intel Xeon).", "HSE06 single point in VASP, 4 runs (161 atoms): 1,303 to 2,457 s each on 16 vCPUs (AMD EPYC, Intel Xeon)."]}